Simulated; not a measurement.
{"formula": "LiBeN", "space_group": "P2_1/c", "property": "relaxed structure and formation energy", "method": {"name": "r²SCAN", "program": "dft", "known_error": "On compounds other than oxides and halides in our tests, it missed measured formation enthalpies by 0.06 eV per atom and volumes by 1.6% on average. Its competing phases and elements may have used any of our builds. Put on one zero, their energies agreed within 0.13 meV per atom in nine of ten, but about one magnetic run in fifty ended in another state."}, "notes": ["A learned potential took the relaxation's first steps, and DFT finished it. No distortion of lower symmetry was looked for, except any that an order of spins or orbitals brings, so the crystal may be unstable against one.", "The hull is built from a list of measured and predicted phases of these elements, in the same method. Most of those were relaxed by a learned potential and then loosely by DFT, which in a few left the potential's cell as it was.", "The formation energy is relative to bcc Li, hcp Be and N₂ molecules.", "The gap in r²SCAN is typically 20 to 30% too narrow, by our tests."], "values": {"formation_energy_eV_per_atom": -0.998, "energy_above_hull_meV_per_atom": 0, "cohesive_energy_eV_per_atom": 4.39, "band_gap_eV": 3.25, "gap_is_direct": false, "least_direct_gap_eV": 3.48, "density_g_per_cm3": 1.97, "volume_Å3_per_atom": 8.4, "magnetic_order": "none", "dimensions_of_bonding": 3, "is_polar": false, "nearest_neighbours_Å": {"Be–N": 1.62, "Li–N": 2.07}, "neighbours": {"Li": "4 N (2 at 2.07, 1 at 2.19 and 1 at 2.21 Å) [LiN₄, with angles of 84 to 127°]", "Be": "3 N (1 at 1.62, 1 at 1.66 and 1 at 1.67 Å) [BeN₃ trigonal plane]", "N": "3 Be (1 at 1.62, 1 at 1.66 and 1 at 1.67 Å) and 4 Li (2 at 2.07, 1 at 2.19 and 1 at 2.21 Å)"}, "shortest_distances_of_other_pairs_Å": {"Be–Be": 2.03, "Li–Be": 2.29, "Li–Li": 2.37}, "lowest_mixture_of_other_formulas": [{"formula": "Li4BeN2", "space_group": "R-3m", "share_of_atoms": 0.583, "formation_energy_eV_per_atom": -0.697, "structure_is_from": "OQMD"}, {"formula": "Be3N2", "space_group": "Ia-3", "share_of_atoms": 0.417, "formation_energy_eV_per_atom": -1.219, "structure_is_from": "the Materials Project"}], "energy_above_that_mixture_meV_per_atom": -84}, "measured": ["Measured at an unlisted temperature: a = 4.540 Å, b = 4.760 Å, c = 5.807 Å and β = 124.90° (Zeitschrift für Kristallographie 211, 635, 1996; COD 8103919). The relaxed volume is 2.0% smaller. In the measured cell, the relaxed fractional coordinates put every atom within 0.01 Å of its measured place.", "Measured: volume 8.58 Å³/atom (diffraction)."], "structure": {"cell": {"a": 4.518, "b": 4.722, "c": 5.777, "beta": 125.09}, "sites": [["Li", "4e", 0.1763, 0.042, 0.4119], ["Be", "4e", 0.4189, 0.6073, 0.6071], ["N", "4e", 0.3482, 0.6958, 0.3001]], "relaxed_in": "r²SCAN", "before_relaxation": {"source": "a measured one from the Crystallography Open Database", "space_group": "P2_1/c", "cell": {"a": 4.54, "b": 4.76, "c": 5.807, "beta": 124.9}, "sites": [["Li", "4e", 0.1759, 0.0416, 0.4107], ["Be", "4e", 0.42, 0.6085, 0.608], ["N", "4e", 0.3493, 0.6952, 0.3007]]}}, "notes_on_the_results": {"notes": ["Through its 4 N, Li shares edges with 2 Li and 2 Be, and corners with 8 Li (Li–N–Li 87 to 159°) and 8 Be. Through its 3 N, Be shares edges with 2 Li and 1 Be, and corners with 8 Li and 4 Be (Be–N–Be 112 to 152°).", "Only estimates put some other structures of this formula higher, so one may still be lower. They rest partly on a stored DFT result in the DFT code's r²SCAN+rVV10, shifted by a fit to the scale of the DFT code's r²SCAN, and partly on structures that a learned potential relaxed, and DFT didn't. The nearest are in space groups P4/nmm, Pnma and F-43m, and are estimated to lie about 25, 105 and 175 meV per atom higher.", "The relaxed crystal is itself among the listed phases, one from the Materials Project, and the Materials Project or the COD lists a sample in its space group.", "No moments survive from a start with parallel spins.", "The band gap is indirect, from a point near k = (0.49, 0.11, −0.01) to Γ. The least direct gap lies at Γ. Here k is in the reciprocal axes of the conventional cell."]}, "run_times": {"relaxation_and_ground_state": ["r²SCAN single point, 2 runs (12 atoms): 11 s (384 k-points) and 14 s (90 k-points, spin-polarised) on 4 vCPUs.", "r²SCAN relaxation (12 atoms, 90 k-points, 6 steps): 7 s on 4 vCPUs (AMD EPYC).", "r²SCAN single point with band energies (12 atoms, 90 k-points, bands at 184 k-points): 4 s on 16 vCPUs (AMD EPYC).", "r²SCAN single point with band energies, 2 runs (12 atoms, 90 k-points): 4 s (bands at 17 k-points) and 5 s (bands at 22 k-points) on 4 vCPUs.", "Together these used 3.8 vCPU-minutes."]}}